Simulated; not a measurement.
{"formula": "PdPt3Cu2", "space_group": "P-3m1", "property": "optical response and colour of a metal", "method": {"name": "r²SCAN", "program": "dft", "known_error": "In our tests on 21 metals, its reflectance near 633 nm missed the measured one by 4 percentage points in the median, but by 19 to 28 in copper, TiN and AuAl₂, and in an earlier test by 38 in VN."}, "notes": ["The spectrum is that of independent particles, without local fields or spin–orbit coupling. The free electrons' damping isn't calculated, but taken as 0.1 eV. The transitions between bands are smeared by 0.1 eV, and their lifetimes, which would smooth peaks and dips, are left out.", "A reflectance is a flat surface's at normal incidence, and the colour is that of its mirror reflection in daylight. They and ε are means over polarisations. The film is free-standing and has that mean ε, and the sunlight is AM1.5G. The sphere is far smaller than the wavelength, and a value for a range is a mean over photon energy.", "r²SCAN puts the filled d bands of Cu too high, so any transitions from them begin too low, in a true metal by some tenths of an eV. These are the figures of the magnetic order that is given, and can change much with that order. The plasma energy and colour can be far off if the moments are false.", "The lowest plasmon is taken as the first energy at which ε₁ rises through zero with an ε₂ under 2, or under 5 if that zero is sharp."], "caution": "The crystal's structure or ground state is in some doubt; see the notes after the results.", "values": {"unscreened_plasma_energy_of_free_electrons_eV": 6.76, "least_unscreened_plasma_energy_over_polarisations_eV": 4.38, "polarisation_of_plasmon_and_onset": "across c", "lowest_plasmon_eV": null, "interband_onset_eV": null, "reflectance_percent": {"450 nm": 63, "550 nm": 67, "633 nm": 71, "650 nm": 72}, "permittivity_at_633_nm": {"ε1": -15, "ε2": 19}, "interband_ε2": {"0.5 eV": 109, "0.75 eV": 67, "1 eV": 38, "1.25 eV": 29, "1.5 eV": 24, "2 eV": 18, "3 eV": 11, "5 eV": 4.8}, "plasmonic_quality_−ε1/ε2_at_633_nm": 0.78, "colour_CIELAB": {"L*": 86, "a*": 1, "b*": 4, "C*": 4}, "sunlight_absorbed_by_an_opaque_piece_percent": 26, "daylight_through_a_10_nm_film_percent": 23, "width_of_hyperbolic_range_eV": 0.0, "absorption_of_a_small_sphere_in_water_um2_per_um3": {"400 to 700 nm": 16, "700 to 1350 nm": 2.9}, "mean_interband_ε2_from_800_to_2500_nm": 50}, "structure": {"cell": {"a": 2.727, "c": 13.155}, "sites": [["Pd", "1a", 0, 0, 0], ["Pt", "1b", 0, 0, 0.5], ["Pt", "2d", "1/3", "2/3", 0.1785], ["Cu", "2d", "1/3", "2/3", 0.6614]], "relaxed_in": "r²SCAN", "starting_structure": "a calculated one from the Open Quantum Materials Database"}, "ground_state": {"method": "r²SCAN", "program": "dft", "energy_above_hull_meV_per_atom": 7, "magnetic_order": "ferromagnetic", "kind_of_order_is_decided_in_this_method": false}, "notes_on_the_results": {"notes": ["The free electrons' plasma energy is 6.76 eV (7.7 across c and 4.4 along c). The plasmon is given for light polarised across c, where the crystal conducts best. That polarisation's ε₁ first rises through zero at 5.95 eV, but with an ε₂ of 4.3 that is too damped to count as a plasmon. With such a loss a zero counts only if its width is under a fifth of its energy, and this one's width is more than that energy. That polarisation has no plasmon up to 24 eV.", "For light polarised across c, the ε₂ of the transitions between bands is already over 1 at 0.3 eV, the lowest energy that is looked at, so no onset is given.", "At 633 nm, depending on the polarisation, it reflects 73% across c and 68% along c, a contrast of 5 points.", "The absorption of a small sphere of it in water has no strong, clear peak between 0.5 and 5 eV, but rises to 97 μm² per μm³ by 5 eV. The sphere's plasmon needs ε₁ near −3.5 and a small ε₂.", "From 7.10 eV to 7.43 eV, ε₁ is negative for one polarisation and positive for another, and that is the widest of several such stretches. But to count as hyperbolic it has to be larger in size than ε₂ in both, and no such range is 0.05 eV wide. Within that stretch it comes nearest at 7.32 eV, where ε is −0.06 + 4.2i across c and 0.28 + 3.7i along c.", "The remaining notes are on the crystal's structure and ground state.", "The magnetic order is undecided, since the lowest states are too close to rank with confidence. DFT often gives a metal weak moments that the real one lacks, so this one's may not be real."]}, "run_times": {"this_property": ["r²SCAN single point with independent-particle optics (6 atoms, 1,296 k-points, 107 bands, k·p interpolation between the k-points, spin-polarised): 3.2 min on 4 vCPUs (AMD EPYC)."]}}